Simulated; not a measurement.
{"formula": "Th2H2Se3", "space_group": "Immm", "property": "relaxed structure and formation energy", "method": {"name": "r²SCAN", "program": "our DFT code", "known_error": "On compounds other than oxides and halides in our tests, it missed measured formation enthalpies by 0.06 eV per atom and volumes by 1.6% on average. Its competing phases and elements may have used any of our builds. Put on one zero, their energies agreed within 0.13 meV per atom in nine of ten, but about one magnetic run in fifty ended in another state."}, "notes": ["A learned potential took the relaxation's first steps, and DFT finished it. No distortion of lower symmetry was looked for, except any that an order of spins or orbitals brings, so the crystal may be unstable against one.", "The values with spin–orbit coupling rest on a further run, with no atom moved. All the others leave it out. In our tests on ThN and ThTe, the coupling raised the formation energy by 0.01 eV per atom in our DFT code, but by 0.06 and 0.03 in VASP.", "The hull is built from a list of measured and predicted phases of these elements, in the same method. Most of those were relaxed by a learned potential and then loosely by DFT, which in a few left the potential's cell as it was.", "In our tests the cohesive energies of Th to Cm missed by up to 1 eV per atom.", "The formation energy leaves out zero-point energy, which matters with so much hydrogen.", "A label such as Se1 counts that element's sites, in the structure's order.", "The formation energy is relative to fcc Th, H₂ molecules and trigonal Se.", "Our list of phases has no other structure of this formula, so none was compared.", "Thorium has no stable isotope, so this crystal is radioactive."], "values": {"formation_energy_eV_per_atom": -1.517, "energy_above_hull_meV_per_atom": 38, "cohesive_energy_eV_per_atom": 4.96, "band_gap_eV": 1.09, "gap_is_direct": false, "least_direct_gap_eV": 1.29, "density_g_per_cm3": 8.17, "volume_Å3_per_atom": 20.41, "magnetic_order": "none", "formation_energy_with_spin_orbit_eV_per_atom": -1.516, "band_gap_with_spin_orbit_eV": 1.06, "least_direct_gap_with_spin_orbit_eV": 1.28, "dimensions_of_bonding": 3, "is_polar": false, "nearest_neighbours_Å": {"Th–H": 2.19, "H–Se": 2.83, "Th–Se": 3.02}, "neighbours": {"Th": "2 H at 2.19 Å (133° apart) and 7 Se (2 at 3.02, 4 at 3.08 and 1 at 3.12 Å)", "H": "2 Th at 2.19 Å (133° apart)", "Se1": "4 Th at 3.02 Å", "Se2": "2 H at 2.83 Å and 5 Th (4 at 3.08 and 1 at 3.12 Å)"}, "lowest_mixture_of_other_formulas": [{"formula": "ThH2Se", "space_group": "Pmmn", "share_of_atoms": 0.571, "formation_energy_eV_per_atom": -1.196, "structure_is_from": "Alexandria"}, {"formula": "ThSe2", "space_group": "P4/n", "share_of_atoms": 0.429, "formation_energy_eV_per_atom": -2.032, "structure_is_by_analogy": true}], "energy_above_that_mixture_meV_per_atom": 38}, "structure": {"cell": {"a": 4.015, "b": 4.173, "c": 17.052}, "sites": [["Th", "4i", 0, 0, 0.372], ["H", "4j", 0.5, 0, 0.4233], ["Se", "2b", 0, 0.5, 0.5], ["Se", "4i", 0, 0, 0.1892]], "relaxed_in": "r²SCAN", "before_relaxation": {"source": "a calculated one from the Alexandria database", "space_group": "Immm", "cell": {"a": 4.024, "b": 4.157, "c": 17.038}, "sites": [["Th", "4i", 0, 0, 0.3719], ["H", "4j", 0.5, 0, 0.424], ["Se", "2b", 0, 0.5, 0.5], ["Se", "4i", 0, 0, 0.1889]]}}, "notes_on_the_results": {"notes": ["Through its 2 H and 7 Se, Th shares faces with 4 Th, edges with 5 Th, and corners with 6 Th.", "The ThSe₂ in the mixture lies 10 meV per atom below a measured form, which is in space group Pnma (COD 9009201).", "No moments survive from a start with parallel spins.", "The band gap is indirect, from Γ to the zone-boundary point k = (0, 0, 1). The least direct gap lies at Γ. Here k is in the reciprocal axes of the conventional cell.", "At its size, the gap in r²SCAN is typically 20 to 40% too narrow, by our tests, and can be under half the real one."]}, "run_times": {"relaxation_and_ground_state": ["The learned potential PET-MAD, first guess at the structure, which DFT may not use (7 atoms): 12 s on 4 vCPUs (Intel Xeon).", "Our DFT code, r²SCAN single point, 3 runs (7 atoms): from 8 s (48 k-points) to 12 s (243 k-points) on 4 vCPUs (Intel Xeon), summing to 29 s.", "Our DFT code, r²SCAN relaxation (7 atoms, 64 k-points, 6 steps): 16 s on 4 vCPUs (Intel Xeon).", "Our DFT code, r²SCAN single point with band energies, 2 runs (7 atoms, 64 k-points): 12 s (bands at 8 k-points) and 20 s (bands at 94 k-points) on 4 vCPUs (Intel Xeon).", "Our DFT code, r²SCAN+SOC single point with band energies (7 atoms, 48 k-points, bands at 10 k-points): 17 s on 4 vCPUs (Intel Xeon).", "Together these used 7.1 vCPU-minutes."]}}